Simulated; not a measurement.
{"formula": "TiNb5Mn6", "space_group": "Immm", "property": "relaxed structure and formation energy", "method": {"name": "r²SCAN", "program": "dft", "known_error": "On alloys and other crystals with few anions or none in our tests, it missed measured formation enthalpies by 0.05 eV per atom and volumes by 1.5% on average. Its competing phases and elements may have used any of our builds. Put on one zero, their energies agreed within 0.13 meV per atom in nine of ten, but about one magnetic run in fifty ended in another state."}, "notes": ["A learned potential took the relaxation's first steps, and DFT finished it. No distortion of lower symmetry was looked for, except any that an order of spins or orbitals brings, so the crystal may be unstable against one.", "In our tests the cohesive energies of 22 transition metals missed by 0.4 eV per atom on average, and a compound carries its elements' errors in proportion.", "The states at the Fermi level are averaged over about 0.1 eV.", "A label such as Nb1 counts that element's sites, in the structure's order.", "The formation energy is relative to ω-Ti (lower in r²SCAN than its usual form), bcc Nb and antiferromagnetic δ-Mn (lower in r²SCAN than its usual form).", "Our list of phases has no other structure of this formula, so none was compared."], "structure": {"cell": {"a": 4.294, "b": 6.072, "c": 12.882}, "sites": [["Ti", "2a", 0, 0, 0], ["Nb", "2d", 0.5, 0, 0.5], ["Nb", "4i", 0, 0, 0.3329], ["Nb", "4j", 0.5, 0, 0.1641], ["Mn", "4h", 0, 0.2501, 0.5], ["Mn", "8l", 0, 0.2499, 0.1666]], "relaxed_in": "r²SCAN", "before_relaxation": {"source": "a guess, made by putting other elements into another crystal's structure, and relaxing or resizing it with learned potentials", "space_group": "Immm", "cell": {"a": 4.321, "b": 6.109, "c": 12.958}, "sites": [["Ti", "2a", 0, 0, 0], ["Nb", "2d", 0.5, 0, 0.5], ["Nb", "4i", 0, 0, 0.3331], ["Nb", "4j", 0.5, 0, 0.1632], ["Mn", "4h", 0, 0.2498, 0.5], ["Mn", "8l", 0, 0.25, 0.1664]]}}, "values": {"formation_energy_eV_per_atom": -0.016, "energy_above_hull_meV_per_atom": 45, "cohesive_energy_eV_per_atom": 4.7, "band_gap_eV": 0.0, "states_at_fermi_level_per_eV_per_atom": 0.33, "unenhanced_sommerfeld_coefficient_mJ_per_K2_per_mol_of_atoms": 0.77, "density_g_per_cm3": 8.33, "volume_Å3_per_atom": 13.99, "magnetic_order": "none", "dimensions_of_bonding": 3, "is_polar": false, "nearest_neighbours_Å": {"Nb–Mn": 2.6, "Ti–Mn": 2.63}, "neighbours": {"Ti": "8 Mn at 2.63 Å and 6 Nb (4 at 3.01 and 2 at 3.04 Å)", "Nb1": "8 Mn at 2.63 Å, 2 Ti at 3.04 Å and 4 Nb at 3.04 Å", "Nb2": "8 Mn at 2.63 Å and 6 Nb (4 at 3.04 and 2 at 3.06 Å)", "Nb3": "8 Mn (2 at 2.60, 4 at 2.63 and 2 at 2.66 Å), 2 Ti at 3.01 Å and 4 Nb (2 at 3.04 and 2 at 3.06 Å)", "Mn1": "6 Nb (2 at 2.60 and 4 at 2.63 Å), 2 Ti at 2.63 Å and 6 Mn at 3.04 Å", "Mn2": "7 Nb (6 at 2.63 and 1 at 2.66 Å), 1 Ti at 2.63 Å and 6 Mn (1 at 3.03 and 5 at 3.04 Å)"}, "lowest_mixture_of_other_formulas": [{"formula": "NbMn2", "space_group": "P6_3/mmc", "share_of_atoms": 0.5, "formation_energy_eV_per_atom": -0.055, "structure_is_from": "the Materials Project"}, {"formula": "TiMn2", "space_group": "P6_3/mmc", "share_of_atoms": 0.25, "formation_energy_eV_per_atom": -0.134, "structure_is_from": "the Materials Project"}, {"formula": "Nb", "share_of_atoms": 0.25}], "energy_above_that_mixture_meV_per_atom": 45}, "notes_on_the_results": {"notes": ["The hull is built from a list of measured and predicted phases of these elements, in the same method. Most of those were relaxed by a learned potential and then loosely by DFT, which in a few left the potential's cell as it was. Where a further search of such a phase's structure and magnetic order ended lower and lowers the hull, that result counts.", "The relaxed crystal is itself among the listed phases, one built by analogy with a form of TiNb₅Re₆.", "No lower state came from starting with parallel or opposed spins."]}, "run_times": {"relaxation_and_ground_state": ["The learned potential PET-OMat, first guess at the structure, which DFT may not use (12 atoms): 9 s on 4 vCPUs (AMD EPYC).", "r²SCAN single point, 10 runs (12 atoms): from 16 s (243 k-points, light settings) to 56 s (243 k-points, spin-polarised, light settings) on 4 vCPUs (AMD EPYC), summing to 5.3 min.", "r²SCAN single point, 7 runs (spin-polarised, light settings): from 14 s (12 atoms, 240 k-points) to 47 s (24 atoms, 216 k-points) on 16 vCPUs (AMD EPYC), summing to 3.6 min.", "r²SCAN relaxation, 2 runs (12 atoms): 13 s (240 k-points, 5 steps) and 18 s (540 k-points, 3 steps) on 16 vCPUs.", "r²SCAN single point, 3 runs (12 atoms, 240 k-points, spin-polarised, light settings): 18 s to 4.9 min each on 16 vCPUs (AMD EPYC), summing to 8.7 min.", "r²SCAN single point with band energies (12 atoms, 243 k-points, bands at 220 k-points): 15 s on 16 vCPUs (AMD EPYC).", "Together these used 3.9 vCPU-hours."]}}